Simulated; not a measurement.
{"formula": "Sc2SnSe4", "space_group": "C2/m", "property": "band gap under pressure", "method": {"name": "r²SCAN+rVV10, from cells of slightly less and more volume with the shape and atoms relaxed, at 0 K", "program": "dft", "known_error": "In our tests of r²SCAN on nine mostly stiff crystals without moments, the gap's dE/d ln V was on average 1.0 eV from the measured one and its dE/dP 7 meV per GPa, though a soft crystal's error per GPa can be many times that."}, "notes": ["The slopes leave out spin–orbit coupling, which can change them."], "caution": "The crystal's structure or ground state is in some doubt; see the notes after the results.", "values": {"gap_slope_with_pressure_meV_per_GPa": -70.6, "gap_slope_with_log_volume_eV": 3.53, "least_direct_gap_slope_with_log_volume_eV": 3.69, "hydrostatic_bulk_modulus_GPa": 50.0}, "structure": {"cell": {"a": 15.247, "b": 3.919, "c": 6.708, "beta": 114.23}, "sites": [["Sc", "4i", 0.2625, 0, 0.2759], ["Sn", "2a", 0, 0, 0], ["Se", "4i", 0.1352, 0, 0.4682], ["Se", "4i", 0.3539, 0, 0.0081]], "relaxed_in": "r²SCAN+rVV10", "starting_structure": "a guess, made by putting other elements into a known structure and scaling its cell"}, "ground_state": {"method": "r²SCAN+rVV10", "program": "dft", "energy_above_hull_meV_per_atom": 64, "band_gap_eV": 0.29, "band_gap_with_spin_orbit_eV": 0.27, "magnetic_order": "none"}, "notes_on_the_results": {"notes": ["With 1% less and more volume (steps of 0.01 in ln V), and the shape and atoms relaxed, the pressure changes by +0.51 and −0.49 GPa, which is a bulk modulus of 50.0 GPa. Each 1% of volume changes a by 0.45%, b by 0.27% and c by 0.33%, and the angles too.", "The r²SCAN+rVV10 gap changes by −35 meV when squeezed and by +35 meV when stretched, so dE/d ln V is 3.53 eV and dE/dP is −70.6 meV per GPa.", "The least direct gap changes by −37 meV when squeezed and by +37 meV when stretched, so its dE/d ln V is 3.69 eV and its dE/dP is −73.8 meV per GPa.", "The remaining notes are on the crystal's structure and ground state.", "Another structure of this formula, one built by analogy in space group Pnma, lies 31 meV per atom below the crystal.", "In r²SCAN+rVV10, a gap as narrow as this crystal's is often half the real one, or less."]}, "run_times": {"this_property": ["r²SCAN+rVV10 relaxation in a fixed cell, 7 runs (7 atoms, 240 k-points): from 9 s (1 step) to 26 s (4 steps) on 16 vCPUs (Intel Xeon), summing to 2.0 min.", "r²SCAN+rVV10 single point with band energies, 3 runs (7 atoms, 135 k-points, bands at 205 k-points): 12 to 17 s each on 16 vCPUs (Intel Xeon), summing to 41 s.", "Together these used 43 vCPU-minutes."]}}